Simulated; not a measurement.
{"formula": "LiPuSbS4", "space_group": "Imma", "property": "effective masses", "method": {"name": "r²SCAN+rVV10 without spin–orbit coupling or phonons, as the bare bands' conductivity masses, averaged over each edge's carriers at 300 K", "program": "The DFT code and BoltzTraP2 26.3.1", "known_error": "We have no test on magnets or on bands as narrow as its electrons', whose masses depend strongly on the functional, and whose real carriers often hop as small polarons."}, "notes": ["A carrier's mass is the harmonic mean over directions.", "The distance to the next band is the least at one k-point, among the states within 0.1 eV of the edge.", "The moments are held in their order, which a real crystal may have lost at 300 K. Another order, even of nearly the same energy, can halve or double a heavy mass.", "In reality an actinide's 5f bands are much changed by spin–orbit coupling and by correlation, which are left out, so the figures for any edge that is made of them are only a rough guide.", "The remaining notes are on the crystal's structure and ground state.", "A partly filled 5f shell has several states in r²SCAN, and a calculation can end in one that is up to 0.1 eV per atom above the lowest, with another gap and another ranking of the magnetic orders.", "r²SCAN puts the filled 5f levels of plutonium too high and the empty ones too low, so the real gap may be much wider than r²SCAN's.", "The ground state's two gaps alone don't show whether spin–orbit coupling has inverted the bands.", "r²SCAN+rVV10 can choose the wrong magnetic order, or give one to a crystal that really has none."], "caution": "Some of these results are doubtful; see the notes after them.", "values": {"electron_mass_mₑ": 13, "electron_masses_by_direction_mₑ": {"along b": 6.5, "along c": 18, "along a": 35}, "electron_density_of_states_mass_mₑ": 9.8, "effective_density_of_conduction_states_at_300_K_per_cm3": 7.7e+20, "distance_to_the_next_conduction_band_of_its_spin_eV": 0.0, "hole_mass_mₑ": 0.66, "hole_masses_by_direction_mₑ": {"along c": 0.4, "along b": 0.7, "along a": 1.7}, "hole_density_of_states_mass_mₑ": 0.72, "effective_density_of_valence_states_at_300_K_per_cm3": 1.5e+19, "distance_to_the_next_valence_band_of_its_spin_eV": 0.09}, "structure": {"cell": {"a": 7.726, "b": 8, "c": 11.15}, "sites": [["Li", "4e", 0, 0.25, 0.6263], ["Pu", "4a", 0, 0, 0], ["Sb", "4c", 0.25, 0.25, 0.25], ["S", "8h", 0, 0.0077, 0.2395], ["S", "8i", 0.2355, 0.25, 0.0049]], "relaxed_in": "r²SCAN+rVV10", "starting_structure": "a calculated one from the Alexandria database"}, "ground_state": {"method": "r²SCAN+rVV10", "program": "dft", "energy_above_hull_meV_per_atom": 66, "magnetic_order": "antiferromagnetic"}, "notes_on_the_results": {"notes": ["The gap of these bands, 0.21 eV, is well under HSE06's, 0.84, so their edges may be other states than the real ones, or have other shapes.", "The magnetic cell is twice as large as the crystal's primitive cell. That folds the bands, so the next band can be the same one, brought from another wavevector.", "The remaining notes are on the crystal's structure and ground state.", "The ground state's moments on plutonium are the spins alone, without the orbital moments that spin–orbit coupling brings. The real moments on plutonium, and their order, may be quite different, or they may vanish."]}, "run_times": {"this_property": ["r²SCAN+rVV10 single point with band energies, 6 runs (28 atoms, 192 k-points, spin-polarised): from 4.0 min (bands at 197 k-points) to 15 min (bands at 320 k-points) on 16 vCPUs, summing to 47 min.", "BoltzTraP2, band interpolation and Boltzmann transport (28 atoms, 18 bands, 517 irreducible k-points): 19 s on 4 vCPUs (AMD EPYC).", "Together these used 13 vCPU-hours."]}}